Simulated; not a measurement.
{"formula": "RbBr", "space_group": "Fm-3m", "property": "an insulator's quasiparticle gap, as photoemission measures it", "method": {"name": "G₀W₀, starting from the crystal as relaxed in r²SCAN+rVV10", "program": "dft", "settings": {"start": "PBE"}, "as_run": ["G₀W₀ from PBE, by the DFT code, on the structure that r²SCAN+rVV10 relaxed in the DFT code, with the screening's full dependence on frequency and without spin–orbit coupling or phonons."], "by_quantity": ["band gap, least direct gap: G₀W₀ from PBE"], "in_general": "One step of many-body perturbation theory corrects a starting functional's band edges for screened exchange and correlation. Excitons, phonons and spin–orbit coupling, which usually lower absorption edges, are left out. Started from r²SCAN it averaged 0.1 eV above 24 simple solids' measured gaps, and started from HSE06 0.3, scattering by 0.2. From r²SCAN, shallow filled d levels left gaps too narrow, by 1.4 eV in CuCl and 0.5 in ZnO, probably partly because our basis is incomplete. The DFT code calculates the quasiparticle levels. Our own scripts extrapolate them in plane waves and k-points, interpolate the corrections onto the crystal's denser bands, and for heavy atoms may estimate spin–orbit coupling from its effect in r²SCAN.", "caveats": ["One step of GW depends on its start. From PBE it usually leaves gaps too narrow, most with shallow filled d levels, or where it more than doubles PBE's gap."]}, "notes": ["G₀W₀ from PBE, by the DFT code, on the structure that r²SCAN+rVV10 relaxed in the DFT code, with the screening's full dependence on frequency and without spin–orbit coupling or phonons."], "structure": {"cell": {"a": 6.847}, "sites": [["Rb", "4a", 0, 0, 0], ["Br", "4b", 0.5, 0.5, 0.5]], "relaxed_in": "r²SCAN+rVV10", "starting_structure": "a measured one from the Crystallography Open Database"}, "values": {"band_gap_by_G₀W₀_from_PBE_in_eV": 7.13, "least_direct_gap_by_G₀W₀_from_PBE_in_eV": 7.13, "excess_of_the_least_direct_gap_over_the_band_gap_by_G₀W₀_from_PBE_in_eV": 0}, "notes_on_the_results": {"notes": ["Band gap by G₀W₀: 7.13 eV, direct, at Γ.", "In PBE, G₀W₀'s two edge states lie 4.37 eV apart. With bare exact exchange in place of PBE's exchange and correlation they would lie 11.8 eV apart, so screening takes back 4.7 eV. The quasiparticles' weights Z are 0.80 at the top and 0.86 at the bottom.", "Convergence: 64 k-points, with the screening and the empty bands cut off at 100 eV, give an unconverged 6.79 eV. Extrapolating the mesh, from 27 and 64 points, changes that by −0.01 eV. Extrapolating the basis, by runs with harder PAW files and cutoffs of up to 400 eV on a coarser mesh, and by a remainder that is fitted to higher cutoffs in small cells, changes it by +0.35 eV. The numerical error is about ±0.06 eV, mostly from the basis.", "Spin–orbit coupling narrows r²SCAN's gap by 0.16 eV."], "on_the_method": {"caveats": ["The numerical error is about ±0.06 eV, mostly from the basis."], "uncertainty_of_the_calculation": {"band gap": "0.06 eV"}}}, "run_times": {"this_calculation": ["G₀W₀@PBE quasiparticle energies with their ground state, 6 runs (2 atoms): from 3 s (2×2×2 k-mesh, 190 bands, 100 eV screening cutoff) to 2.6 min (2×2×2 k-mesh, 1,471 bands, 400 eV screening cutoff) on 4 vCPUs (AMD EPYC), summing to 3.7 min.", "r²SCAN+rVV10 single point with band energies (2 atoms, 5×5×5 k-mesh, bands at 7 k-points): 2 s on 4 vCPUs (Intel Xeon).", "r²SCAN single point, 2 runs (2 atoms): 1 s (5×5×5 k-mesh) and 3 s (8×8×8 k-mesh) on 4 vCPUs (Intel Xeon).", "r²SCAN single point with band energies, 2 runs (2 atoms, 5×5×5 k-mesh): 1 s (bands at 2 k-points) and 2 s (bands at 47 k-points) on 4 vCPUs (Intel Xeon).", "r²SCAN+SOC single point with band energies (2 atoms, 5×5×5 k-mesh, with a search for the band edges over many further k-points): 4 s on 4 vCPUs (Intel Xeon).", "Together these used 16 vCPU-minutes."]}}